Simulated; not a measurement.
{"property": "capture of carriers at a defect's level", "host": "β-Ga₂O₃", "formula": "Ga2O3", "space_group": "C2/m", "defect": "N on a site of O next to Zn on a site of Ga", "symbol": "N_O–Zn_Ga", "level": "(0/-1)", "lies_on": "site 2 of Ga's 2 kinds (6 O at a mean 2.00 Å in the crystal) and site 3 of O's 3 kinds (3 Ga at a mean 1.87 Å in the crystal)", "method": "Every value is calculated by DFT, and not measured, in our plane-wave PAW DFT code. Each is under its method's name: the screened hybrid HSE06; DD-r²SCAN, which is r²SCAN with a share of 1/ε∞ = 0.265 of unscreened exact exchange; the middle-range hybrid HISS; or plain r²SCAN, whose gap is too narrow. The cell has 170 sites, on r²SCAN's lattice, with one mean-value k-point and smooth cutoffs centred on 510 eV (HSE06 and HISS) and 540 eV (DD-r²SCAN and r²SCAN). Each charge's start came from a search of many sites, shapes and spins in r²SCAN and HSE06, on an earlier build. HSE06 relaxed those starts. To find two states that a downhill path joins, one charge's structure is then given the other charge and relaxed. Each method relaxed both states at those spins, and followed each along the line through the minima, with closed shells kept unpolarised. Lower electronic states were searched for at both minima's structures, and not at the other points. The points take a looser SCF tolerance than the default, which moved a test's energy by under 0.2 meV. Where the carrier leaves its orbital on the defect, the difference of the two curves is extended as a straight line. Levels have Kumagai and Oba's correction (Phys. Rev. B 89, 195205), and count from that method's own band edges. The ions beyond the cell are added, as a second vibration that a point charge displaces, to the relaxation energies, Huang–Rhys factors, light, barriers and cross-sections. Cross-sections follow Alkauskas, Yan and Van de Walle (Phys. Rev. B 90, 075202), on each method's anharmonic curves. All take HSE06's electron–phonon coupling with the bands within 26 meV of the edge, uncorrected for the cell's charge, and a point charge's Sommerfeld factor at HSE06's harmonic mean mass. That analysis is by our own code. There is no spin–orbit coupling, dispersion term, vibrational entropy or narrowing of the gap by vibrations.", "lab_check": {"result": "This kind missed most of the marks that were set before it was compared with measurements. Only its levels passed. The figures are HSE06's, mostly for Si, Ge and GaN, and no gate oxide or silicon nitride was checked.", "levels": "Passed in HSE06 and DD-r²SCAN, and missed in the other two. 55 of 57 were found, and missed by 0.13 eV on average (10% of the gap), and by up to 0.67. DD-r²SCAN's missed by 0.13, HISS's by 0.18 and r²SCAN's by 0.28. Differences within a host missed by 0.14 eV, which is 90% of their mean size, though those over 0.2 eV had the right sign in 93% of pairs. The only three in oxides (Ga₂O₃ and ZnO) were all about 0.4 eV too shallow (34 to 71% of their depth). HSE06's gaps of GaN and AlN are 8% too narrow, and the other hybrids' 5 to 16% too wide. Oxides' gaps may be further off.", "relaxation_energies": "Missed. 20 were too large by 0.17 eV on average (53% of the measured mean), as an offset and not a factor, and the other hybrids' were larger still. In GaN about 0.07 eV of that comes from how the measured ones are defined. Changes within a host were good to 28%, and those over 0.1 eV had the right sign in 96% of pairs. Ten phonon energies were 37% too low, largely as they leave out the ions beyond the cell.", "light": "Missed. All 16 energies were too low, by 0.45 eV on average (17%; DD-r²SCAN's missed by 12% and HISS's by 11%) and by up to 1.3 in ZnO, though changes over 0.2 eV within a host all had the right sign. Ten widths in GaN were within 11% on average, but their order was unreliable.", "cross_sections": "Missed badly. 30 of 44 got a value. The 16 that release under three times their relaxation energy were off by a median factor of 10, and by up to 10⁵. The other 14 were off by a median factor of about 6,000, and by up to 10¹⁰ or more, nearly all too low, as were all 7 at attractive centres.", "barriers": "Missed. The cross-sections' own had a value for only 11, which missed by 0.02 eV on average, or as much as their size. Of the 16 classical barriers on the curves, 8 were under 0.1 eV, and the rest were 0.12 to 2.3 eV. So a high barrier or a small cross-section here doesn't show that the real capture is slow."}, "known_error": "A random sample, of 69 levels of 25 defects, was repeated in HSE06 in a cell about twice as large, at one k-point. In gaps over 2 eV the levels moved by 0.3% of the gap on average, the relaxation energies by 1.5% of their mean and the barriers by 5% of theirs. In narrower gaps those were 1.3%, 7% and 27%, the last mostly in a few cases. Cross-sections typically moved under twofold, but at worst by over 10⁵ (in Ge). By the later, fuller set of those repeats, about one in nine distances between the minima, and one in seven Huang–Rhys factors, moved by 10% or more. Searching 26 crossings in all coordinates changed their barriers by about 20% of their mean, and lowered 5 by over 0.1 eV. In a small cell, VASP's HSE06 repeated 172 sums of the two relaxation energies to 0.3% of their mean in the wider gaps, and to 0.5% in the narrower. In one more it ended in another electronic state, and was 55% higher. A barrier that rests on an extended curve is rough. Searching 61 defects again, with three times the random moves, found a lower state at 7 of their 183 stable charges (4%).", "definitions": "Q is the mass-weighted distance along the straight line from the higher charge's minimum (x = 0) to the lower's (x = 1). A charge's relaxation energy is its energy at the other's structure above its own minimum. Its phonon energy is from the cell's curvature along Q about that minimum, and its Huang–Rhys factor counts the phonons in its relaxation. A barrier on the curves is the least classical energy at which the two states meet, with the carrier at its band's edge. Tunnelling or a crossing off the line can make a real activation energy far lower, and a repulsive centre's field adds to it. Marcus's is (released − λ)²/4λ, for the mean relaxation energy λ, where the two are within twofold. A capture is inverted if it releases more than the final charge's relaxation energy. Light's energies are vertical ones, between the level and that band's edge. They're given where they lie in the gap and both charges keep the carrier on the defect, and don't show that it glows. A width is at half height, for a Gaussian. It takes one vibration along the line for all those in the cell, and so is narrower than they would give wherever soft and stiff ones both take part. A cross-section is for direct capture by many phonons alone, into one final structure, and is the coefficient over √(3kT/m), with the density-of-states mass. It leaves out capture through excited or hydrogen-like states, other vibrations, Auger capture and light, so a real one can be far larger. The carrier is taken to be in its band, though many oxides trap holes by themselves. A host's atom between the sites, with an empty site beside it, has sometimes just swung aside by about 1 Å, with its bonds whole. A small v is a vacancy.", "notes_with_values_in_HSE06_unless_they_name_another_method": ["In this host HSE06 traps a hole with no defect, about 0.24 eV from its band's edge. So a defect binds one only by as much as its level is deeper than that.", "Some of these results are doubtful; see the notes after them."], "band_gap_eV": {"HSE06": 4.21, "DD-r²SCAN": 5.54, "HISS": 5.39, "r²SCAN": 3.02}, "level_above_valence_band_eV": {"HSE06": 2.04, "DD-r²SCAN": 2.44, "HISS": 2.52, "r²SCAN": 0.97}, "distance_between_the_minima_u½Å": {"HSE06": 4.33, "DD-r²SCAN": 4.33, "HISS": 4.44, "r²SCAN": 4.12}, "longest_move_of_an_atom_Å": {"HSE06": 0.61, "DD-r²SCAN": 0.6, "HISS": 0.61, "r²SCAN": 0.58}, "part_of_each_relaxation_energy_from_ions_beyond_the_cell_eV": 0.3, "states": [{"charge": 0, "net_spin_μB": 0, "structure_in_HSE06": "One Zn lies on a 6-fold site of Ga, with 5 O at 2.01 to 2.25 Å and 1 N at 2.09 Å. One N lies 0.61 Å from a 3-fold site of O, with 1 O at 1.52 Å, 2 Ga at 1.94 Å and 1 Zn at 2.09 Å. Those two atoms are 2.09 Å apart.", "relaxation_energy_eV": {"HSE06": 2.13, "DD-r²SCAN": 2.21, "HISS": 2.47, "r²SCAN": 1.36}, "phonon_energy_meV": {"HSE06": 80, "DD-r²SCAN": 78, "HISS": 84, "r²SCAN": 68}, "Huang_Rhys_factor": {"HSE06": 27.0, "DD-r²SCAN": 28.0, "HISS": 30.0, "r²SCAN": 19.0}}, {"charge": -1, "net_spin_μB": 1, "structure_in_HSE06": "One Zn lies on a 6-fold site of Ga, with 1 N at 1.98 Å and 5 O at 2.04 to 2.26 Å. One N lies on a 3-fold site of O, with 2 Ga at 1.86 Å and 1 Zn at 1.98 Å. Those two atoms are 1.98 Å apart.", "relaxation_is_a_rough_one_from_an_extended_curve_in": "HSE06, DD-r²SCAN, HISS and r²SCAN", "relaxation_energy_eV": {"HSE06": 3.94, "DD-r²SCAN": 4.36, "HISS": 4.7, "r²SCAN": 3.51}, "phonon_energy_meV": {"HSE06": 33, "DD-r²SCAN": 35, "HISS": 35, "r²SCAN": 33}, "Huang_Rhys_factor": {"HSE06": 110.0, "DD-r²SCAN": 120.0, "HISS": 130.0, "r²SCAN": 100.0}}], "electron_capture": {"reaction": "N_O–Zn_Ga(0) + e⁻ → N_O–Zn_Ga(-1)", "centre": "neutral", "energy_released_eV": {"HSE06": 2.17, "DD-r²SCAN": 3.1, "HISS": 2.87, "r²SCAN": 2.05}, "barrier_rests_on_an_extended_curve_in": "DD-r²SCAN", "Marcus's_barrier_eV": {"HSE06": 0.06, "DD-r²SCAN": 0.0, "HISS": 0.04}, "absorbed_light_that_frees_the_carrier_eV": {"DD-r²SCAN": 5.31, "HISS": 5.34}, "no_cross_section": "No usable electron–phonon coupling was obtained."}, "hole_capture": {"reaction": "N_O–Zn_Ga(-1) + h⁺ → N_O–Zn_Ga(0)", "centre": "attractive", "energy_released_eV": {"HSE06": 2.04, "DD-r²SCAN": 2.44, "HISS": 2.52, "r²SCAN": 0.97}, "barrier_on_the_curves_eV": {"HSE06": 0.0, "DD-r²SCAN": 0.03, "HISS": 0.0, "r²SCAN": 0.08}, "Marcus's_barrier_eV": {"HSE06": 0.08, "DD-r²SCAN": 0.05, "HISS": 0.08}, "emitted_light_eV": {"DD-r²SCAN": 0.23, "HISS": 0.05}, "no_cross_section": "No usable electron–phonon coupling was obtained."}, "agreement_between_methods": {"the_level_lies": {"in the gap's lower half": "HSE06, DD-r²SCAN, HISS and r²SCAN"}, "the_lower_barrier_on_the_curves_is": {"the hole's": "HSE06, DD-r²SCAN, HISS and r²SCAN"}, "the_electron's_capture_is": {"not inverted": "HSE06, DD-r²SCAN, HISS and r²SCAN"}, "the_hole's_capture_is": {"not inverted": "HSE06 and r²SCAN", "inverted": "DD-r²SCAN and HISS"}, "range_of_λ_among_the_hybrids_as_percent_of_its_mean": 17}, "atoms_in_HSE06": {"orbital_that_takes_the_carrier": "By Löwdin's projections at x = 0.5 and one k-point, which can make like atoms differ, it has 62% on N1 (mostly p) and 22% on O1 (mostly p), and 1% on the half of the atoms that is furthest from the defect.", "bonds_and_near_distances_that_change_most_Å_from_0_to_-1": ["O1–N1 1.523 → 2.713", "Ga5–O1 2.228 → 1.952", "Ga4–O1 2.031 → 1.851", "Ga3–O1 2.024 → 1.851", "Zn1–N1 2.086 → 1.983", "Ga5–O7 1.926 → 2.006"], "columns": "atom | place at x = 0, in Å from the defect's middle | move to x = 1, in Å | moments at x = 0 and 1, in μB | Bader charges likewise", "nearest_atoms": ["Zn1 | 1.03 0.00 -0.16 | 0.00 0.00 -0.03 | 0.00 0.03 | 1.36 1.36", "N1 | -1.03 0.00 0.16 | 0.09 0.00 -0.60 | 0.00 0.78 | -0.90 -1.16", "O1 | -1.34 0.00 1.65 | -0.14 0.00 0.57 | 0.00 0.04 | -0.96 -1.33", "Ga1 | -1.92 1.53 -0.64 | -0.02 0.02 -0.10 | 0.00 0.04 | 1.91 1.90", "Ga2 | -1.91 -1.53 -0.64 | -0.02 -0.01 -0.09 | 0.00 0.04 | 1.91 1.90", "O2 | 1.36 -1.61 -1.31 | 0.08 -0.03 -0.01 | 0.00 0.01 | -1.33 -1.33", "O3 | 1.36 1.61 -1.31 | 0.08 0.04 -0.01 | 0.00 0.01 | -1.33 -1.33", "O4 | 2.96 0.00 0.64 | -0.02 0.00 0.01 | 0.00 0.00 | -1.34 -1.34", "O5 | 0.90 -1.67 1.33 | -0.05 0.02 0.02 | 0.00 0.00 | -1.33 -1.34", "O6 | 0.90 1.67 1.34 | -0.05 -0.01 0.01 | 0.00 0.00 | -1.33 -1.34", "Ga3 | -0.45 -1.59 2.52 | -0.06 0.06 0.05 | 0.00 0.00 | 1.96 1.98", "Ga4 | -0.44 1.60 2.54 | -0.06 -0.06 0.04 | 0.00 0.00 | 1.96 1.98", "Ga5 | -3.55 0.00 1.91 | 0.13 0.00 0.06 | 0.00 0.00 | 2.03 2.04", "O7 | -5.38 0.01 1.30 | 0.07 0.00 0.00 | 0.00 0.00 | -1.35 -1.35"]}, "curves_in_HSE06": {"columns": "x | Q in u½Å | the cell's energy in eV above its own minimum, of N_O–Zn_Ga(0) | of N_O–Zn_Ga(-1). Brackets mark a point that the curve leaves out, as one charge's electrons are changing their state there or before it, and a dash one that wasn't obtained.", "points": ["-0.32 | -1.38 | 2.680 | (5.515)", "-0.26 | -1.11 | 1.457 | (4.293)", "-0.18 | -0.80 | 0.619 | (3.454)", "-0.15 | -0.64 | 0.356 | (3.190)", "0.00 | 0.00 | 0.000 | (2.814)", "0.17 | 0.72 | 0.219 | 2.403", "0.33 | 1.44 | 0.620 | 1.384", "0.50 | 2.17 | 1.012 | 0.705", "0.67 | 2.89 | 1.335 | 0.292", "0.83 | 3.61 | 1.599 | 0.070", "1.00 | 4.33 | 1.830 | 0.000", "1.23 | 5.35 | 2.142 | 0.127", "1.51 | 6.56 | 2.608 | 0.588", "1.80 | 7.80 | (3.278) | 1.401", "2.09 | 9.07 | – | 2.620"]}, "host_crystal": {"primitive_cell_Å": ["0.0000 3.0398 0.0000", "-1.3888 0.0000 5.6410", "6.1283 -1.5199 0.0022"], "supercell_matrix": [[-2, -2, -1], [-4, 1, 0], [1, -1, -2]], "nearest_image_Å": 12.6, "means_over_directions_in_r²SCAN": {"optical_permittivity": 3.78, "static_permittivity": 11.0, "mean_longitudinal_optical_phonon_meV": 80}, "masses_of_one_band_and_valley_in_HSE06": {"electron": {"density_of_states": 0.27, "harmonic_mean": 0.27}, "hole": {"density_of_states": 3.7, "harmonic_mean": 3.6}}}, "notes_on_the_results": {"notes_with_values_in_HSE06_unless_they_name_another_method": ["This N_O–Zn_Ga(0) lies 0.15 eV above the lowest that was found at that charge, which lies on site 1 of Ga's 2 kinds (4 O at a mean 1.84 Å in the crystal) and site 3 of O's 3 kinds (3 Ga at a mean 1.87 Å in the crystal). The level between the two charges' lowest states, which needs a change of site, is at 2.18 eV from the valence band's edge.", "At the other charge's structure N_O–Zn_Ga(0) has a lower electronic state than the one whose values are given: by 0.71 eV in HSE06 (net spin 2 μB), 0.93 eV in DD-r²SCAN (net spin 2 μB), 0.85 eV in HISS (net spin 2 μB) and 0.66 eV in r²SCAN (net spin 2 μB).", "In the search for starts this pair at -1 lay above its separated parts at every Fermi level, so there it isn't bound, and would last only while they can't move.", "In HSE06 and HISS an atom moves by over 0.6 Å, so one straight vibration describes the change only roughly."]}, "run_times": ["HSE06 relaxation and search for lower electronic states in our DFT code, 4 runs (170 atoms): 21 to 33 s each on one H100.", "HSE06 in our DFT code: both charges' relaxations, the points of both curves, and the searches for lower electronic states (170 atoms): 318 s on one H100.", "HSE06 relaxation of the perfect supercell, and band edges in the primitive cell, in our DFT code (170 atoms): 19 s on one H200.", "DD-r²SCAN in our DFT code: both charges' relaxations, the points of both curves, and the searches for lower electronic states (170 atoms): 291 s on one H100.", "DD-r²SCAN relaxation of the perfect supercell, and band edges in the primitive cell, in our DFT code (170 atoms): 17 s on one H200.", "HISS in our DFT code: both charges' relaxations, the points of both curves, and the searches for lower electronic states (170 atoms): 394 s on one H100.", "HISS relaxation of the perfect supercell, and band edges in the primitive cell, in our DFT code (170 atoms): 51 s on one H200.", "r²SCAN in our DFT code: both charges' relaxations, the points of both curves, and the searches for lower electronic states (170 atoms): 886 s on 32 vCPUs (Intel Xeon 6975P-C).", "r²SCAN relaxation of the perfect supercell, and band edges in the primitive cell, in our DFT code (170 atoms): 20 s on 32 vCPUs (AMD EPYC)."]}